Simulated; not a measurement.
{"formula": "Ca2TaN3", "space_group": "Cmc2_1", "property": "spin–orbit splittings at the band edges", "method": {"name": "r²SCAN with spin–orbit coupling", "program": "dft", "known_error": "In our tests on 11 semiconductors with no atom heavier than tellurium, r²SCAN's split-off energies were typically 5% under the measured ones (in Carrier and Wei, arXiv:cond-mat/0403409), while its gaps are usually too narrow, and its spin splittings have had only one test against measurement (Sakano et al., arXiv:1205.3005)."}, "notes": ["The bands, and so the gap, were made self-consistent with spin–orbit coupling, with no atom moved.", "Coordinates of k are in the reciprocal axes of the conventional cell.", "The remaining notes are on the crystal's structure and ground state.", "The gap in r²SCAN is typically 20 to 30% too narrow, by our tests."], "caution": "The crystal's structure or ground state is in some doubt; see the notes after the results.", "structure": {"cell": {"a": 9.737, "b": 6.186, "c": 5.676}, "sites": [["Ca", "8b", 0.1657, 0.1465, 0], ["Ta", "4a", 0, 0.3999, 0.4429], ["N", "4a", 0, 0.1096, 0.3423], ["N", "8b", 0.1422, 0.4676, 0.725]], "relaxed_in": "r²SCAN", "starting_structure": "a calculated one from the Open Quantum Materials Database"}, "values": {"r²SCAN_gap_without_the_coupling_eV": 1.57, "r²SCAN_gap_with_the_coupling_eV": 1.57, "valence_top_at": "near k = (0.62, 0.01, 0)", "conduction_bottom_at": "zone-boundary point k = (1, 0, 0)", "valence_spin_splitting_meV": 6, "conduction_spin_splitting_meV": 0, "conduction_spin_splitting_coefficient_α_eV_Å": 0.06}, "ground_state": {"method": "r²SCAN", "program": "dft", "energy_above_hull_meV_per_atom": 49, "magnetic_order": "none"}, "notes_on_the_results": {"notes": ["Without the coupling, neither edge is a threefold level that lies clear of the other bands, so no split-off energy is given.", "Spins at the valence edge: the band's two branches lie 5.6 meV apart. The edge is a valley away from the k-points at which time reversal makes them meet, so it has no linear coefficient.", "Spins at the conduction edge: the band's two branches lie within 1 meV of each other. Near the zone-boundary point k = (1, 0, 0) they part by 2αk, with a linear coefficient α of 0.06 eV Å along [1 0 0] and next to nothing across it. The spins keep mostly to one axis, along [0 1 0]. Their component along it makes up 100% of their squared length, with each direction of k weighted by its splitting squared. Rashba's pattern makes up 48% of the spins' squared length, with the same weights.", "The remaining notes are on the crystal's structure and ground state.", "The crystal lies 49 meV per atom above another structure of this formula, one built by analogy with a form of Mg₂TaN₃, in space group Cmc2_1 too but with its atoms arranged differently."]}, "run_times": {"this_property": ["r²SCAN+SOC single point with band energies (12 atoms, 60 k-points, with a search for the band edges over many further k-points): 25 s on 16 vCPUs (AMD EPYC)."]}}